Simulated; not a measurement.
{"material": "amorphous Al₆₅Pb₂₅Si₁₀ oxide", "nominal_atomic_percent": {"Al": 26.8, "O": 58.76, "Pb": 10.31, "Si": 4.12}, "how_its_cells_were_made": "The learned potential PET-MAD-S 1.6 cooled 6 melts of about 97 atoms (starting temperature 3300 to 3900 K) at 72 to 85 K/ps, with its pressure corrected to DFT's, to 45% of their starting temperature, and then to 300 K in a few ps. VASP, in r²SCAN+rVV10 without spin, then relaxed each glass's atoms and volume at 0 K. Springs kept the hot anions from pairing. So fast a quench leaves more disorder than a real glass has, and the composition may really crystallise or unmix.", "cell": "Number 4 of 6. One cell's values scatter about the glass's.", "atoms_in_the_cell": {"Al": 26, "O": 57, "Pb": 10, "Si": 4}, "structure": {"method": "A learned potential's quench, last relaxed in r²SCAN+rVV10 by our DFT code.", "cubic_cell_side_angstrom": 10.874, "positions_angstrom": {"Al": [[2.51, 0.7, 6.14], [7.18, 1.34, 4.17], [6.88, 2.41, 6.87], [3.1, 8.66, 9.79], [5.41, 7.13, 8.95], [2.36, 2.79, 0.93], [5.68, 7.75, 2.92], [4.27, 1.63, 3.35], [7.47, 10.16, 2.16], [6.92, 9.99, 9.76], [1.77, 1.17, 3.33], [2.7, 8.18, 1.92], [6.65, 5.5, 0.67], [0.43, 1.93, 10.17], [7.0, 9.32, 5.26], [6.38, 2.17, 1.28], [8.12, 7.16, 9.89], [2.46, 7.37, 4.6], [0.19, 5.78, 5.67], [1.87, 10.65, 0.35], [1.47, 8.75, 7.04], [4.79, 10.28, 1.06], [9.48, 7.77, 6.97], [4.8, 7.7, 5.82], [10.75, 9.19, 9.66], [8.88, 7.97, 1.48]], "O": [[5.89, 10.86, 8.6], [2.81, 2.44, 2.62], [2.56, 6.42, 1.68], [6.49, 5.89, 9.8], [2.96, 8.07, 6.15], [0.8, 4.74, 6.97], [10.14, 9.11, 8.02], [3.93, 7.07, 10.04], [9.48, 2.14, 10.38], [0.35, 7.56, 6.3], [8.39, 10.87, 9.44], [5.62, 6.34, 1.86], [1.26, 10.37, 6.34], [6.34, 7.77, 4.65], [0.7, 2.67, 8.63], [6.78, 1.85, 10.47], [0.36, 1.84, 4.03], [4.39, 8.9, 2.12], [10.34, 2.64, 6.33], [0.65, 3.09, 0.73], [9.98, 7.36, 2.75], [9.2, 9.87, 1.9], [9.29, 6.15, 5.96], [6.96, 10.41, 3.88], [7.21, 4.06, 6.18], [4.33, 8.8, 8.45], [10.28, 4.39, 4.42], [8.7, 2.32, 4.19], [1.45, 5.96, 4.43], [2.24, 1.47, 10.66], [4.88, 1.07, 1.74], [3.66, 10.23, 10.61], [8.22, 6.39, 0.68], [3.12, 0.73, 4.42], [0.34, 10.83, 10.26], [6.8, 8.31, 9.4], [1.91, 8.78, 0.46], [7.24, 8.37, 2.23], [5.68, 2.32, 4.02], [9.5, 8.28, 10.62], [5.26, 6.61, 7.19], [5.51, 9.39, 6.29], [7.18, 0.99, 5.94], [7.99, 2.28, 8.21], [6.41, 3.89, 1.35], [1.43, 0.09, 2.05], [1.59, 8.68, 8.84], [5.27, 2.82, 7.45], [3.74, 0.29, 7.31], [8.52, 8.98, 6.02], [4.15, 7.05, 4.16], [3.46, 4.04, 0.43], [8.87, 6.82, 8.37], [2.13, 2.39, 6.43], [7.5, 1.19, 2.22], [1.86, 8.5, 3.41], [6.46, 10.17, 0.58]], "Pb": [[4.46, 1.89, 9.28], [7.97, 5.31, 4.39], [8.94, 4.65, 7.89], [4.13, 4.92, 2.59], [0.37, 5.53, 2.41], [2.26, 5.66, 10.39], [9.48, 0.11, 6.98], [9.83, 1.33, 1.78], [4.86, 4.5, 6.14], [10.61, 9.25, 3.78]], "Si": [[0.87, 3.12, 7.12], [8.16, 1.6, 9.64], [10.13, 2.79, 4.72], [4.86, 10.08, 7.63]]}}, "density": {"method": "The volume that VASP's r²SCAN+rVV10 gave after the learned potential's quench.", "known_error": "It was 4% from the measured density (root mean square) in 45 oxide glasses and dense films.", "g_per_cm3": 4.9}, "thermal_conductivity": {"method": "Calculated by the harmonic theory of Allen and Feldman, in r²SCAN+rVV10 without spin, by our plane-wave PAW DFT code. That relaxed the cell's atoms again at its volume, to 0.003 eV/Å, and found its force constants by perturbation theory, at 500 eV and Γ. They were interpolated to 4×4×4 wavevectors, with the long-ranged forces of the Born charges. A mode's diffusivity sums its couplings to the others by the heat flux, and we gave that sum's delta function a Gaussian's standard deviation of 1.4 meV, which is four spacings of the lower half of the modes. The modes have Bose–Einstein statistics, and the structure is frozen at every temperature. Anharmonicity, the long free paths of sound waves, any electrons' heat and a film's interfaces are left out.", "known_error": "It usually reads low, and it failed its check on films. For about 55 bulk oxide glasses at room temperature, it gave a median 0.8 of the measured value, and 0.65 to 1.1 for eight in ten. About a quarter of those were measured as diffusivities, which we multiplied by our own heat capacities. For 19 oxide and nitride films the median was 0.8 too, but that range was 0.5 to 1.6, and it predicted the changes between one laboratory's films no better than assuming none. In–Zn and In–Ga–Zn oxides read 0.45 to 0.75, and no oxide of Hf or Zr could be checked. Other temperatures are nearly unchecked, and the cold values can be much lower still, as Si₃N₄'s was at 100 K.", "at_300_k_w_per_m_k": 0.838, "along_x_y_and_z_at_300_k_w_per_m_k": [0.816, 0.725, 0.973], "by_temperature_w_per_m_k": {"100 K": 0.343, "150 K": 0.527, "200 K": 0.665, "250 K": 0.766, "300 K": 0.838, "400 K": 0.93, "500 K": 0.982, "600 K": 1.01}}, "dielectric_response": {"method": "Perturbation theory in r²SCAN+rVV10 by our DFT code, on a shifted 2×2×2 mesh, with the ions' part from the harmonic modes at Γ. One soft mode can dominate that part in a cell.", "known_error": "These weren't themselves checked against measurements. In 356 oxide cells both constants were a median 2% above those of a method in VASP, whose static constant erred by about 25% against measured oxides. That one was 1.6 to 1.8 times too high for five of nine films with much La or Zr, and only 0.4 to 0.6 of the four highest measured constants, those of Nb₂O₅, SrTa₂O₆, LaLuO₃ and a bismuth borate.", "electronic_dielectric_constant": 3.34, "static_dielectric_constant": 11.1, "mean_born_charges_e": {"Al": 2.78, "O": -1.99, "Pb": 2.82, "Si": 3.24}}, "run_times": ["r²SCAN+rVV10 relaxation, perturbation theory with a field and Allen–Feldman sums in our DFT code (97 atoms): 507 s on 16 vCPUs (AMD EPYC)."]}